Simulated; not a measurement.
{"formula": "Ru2TeSe3", "space_group": "Pm", "property": "band gap", "method": {"name": "HSE06, without phonons or spin–orbit coupling, but for the values that name the coupling", "program": "dft", "known_error": "In our tests HSE06 closed several narrow gaps, of up to 0.3 eV, and an optical one of 0.75 eV. A zero can also be false where the real crystal has a lower symmetry."}, "notes": ["The calculation keeps the crystal's symmetry, so it could miss a gap that needs orbitals or charges to order, or atoms to pair.", "The change that spin–orbit coupling makes to the gap is from HSE06 made self-consistent with it.", "A gap that the coupling opens usually lies between inverted bands."], "structure": {"cell": {"a": 5.859, "b": 3.636, "c": 5.927, "beta": 92.08}, "sites": [["Ru", "1a", 0, 0, 0], ["Ru", "1b", 0.0018, 0.5, 0.6105], ["Te", "1a", 0.7571, 0, 0.3823], ["Se", "1a", 0.277, 0, 0.7158], ["Se", "1b", 0.1995, 0.5, 0.2253], ["Se", "1b", 0.7261, 0.5, 0.8928]], "relaxed_in": "r²SCAN+rVV10", "starting_structure": "a calculated one from the Open Quantum Materials Database"}, "values": {"band_gap_eV": 0.0, "band_gap_with_spin_orbit_eV": 0.07}, "ground_state": {"method": "r²SCAN+rVV10", "program": "dft", "energy_above_hull_meV_per_atom": 142, "band_gap_eV": 0.0, "band_gap_with_spin_orbit_eV": 0.0, "magnetic_order": "none"}, "notes_on_the_results": {"notes": ["The valence and conduction bands overlap, by at least 0.08 eV.", "The remaining notes are on the crystal's structure and ground state.", "Spin–orbit coupling takes the ground state's density of states at the Fermi level from 0.15 to 0.11 per eV per atom."]}, "run_times": {"this_property": ["HSE06 single point with band energies (6 atoms, 128 k-points, bands at 3 k-points): 30 s on 16 vCPUs (AMD EPYC).", "HSE06 single point (6 atoms, 128 k-points): 19 s on 16 vCPUs (AMD EPYC).", "HSE06+SOC single point with band energies, 3 runs (6 atoms, 128 k-points): from 4.2 min (bands at 15 k-points) to 5.5 min (bands at 3 k-points) on 16 vCPUs (AMD EPYC), summing to 14 min.", "Together these used 4.0 vCPU-hours."]}}